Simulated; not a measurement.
{"formula": "ZnIn2Se2S2", "space_group": "P1", "property": "band gap under pressure", "method": {"name": "r²SCAN+rVV10, from cells of slightly less and more volume with the shape and atoms relaxed, at 0 K", "program": "dft", "known_error": "In our tests of r²SCAN on nine mostly stiff crystals without moments, the gap's dE/d ln V was on average 1.0 eV from the measured one and its dE/dP 7 meV per GPa, though a soft crystal's error per GPa can be many times that."}, "notes": ["The remaining notes are on the crystal's structure and ground state.", "The gap in r²SCAN+rVV10 is typically 20 to 30% too narrow, by our tests."], "values": {"gap_slope_with_pressure_meV_per_GPa": 26.5, "gap_slope_with_log_volume_eV": -1.06, "least_direct_gap_slope_with_log_volume_eV": -1.06, "hydrostatic_bulk_modulus_GPa": 39.9}, "structure": {"cell": {"a": 5.554, "b": 5.603, "c": 6.878, "alpha": 113.34, "beta": 113.83, "gamma": 89.97}, "sites": [["Zn", "1a", 0, 0, 0], ["In", "1a", 0.5019, 0.4864, 0.0034], ["In", "1a", 0.7421, 0.2404, 0.5018], ["Se", "1a", 0.1322, 0.6447, 0.7328], ["Se", "1a", 0.9236, 0.8591, 0.2698], ["S", "1a", 0.3499, 0.3689, 0.2528], ["S", "1a", 0.6189, 0.0925, 0.7507]], "relaxed_in": "r²SCAN+rVV10", "starting_structure": "a calculated one from the Open Quantum Materials Database"}, "ground_state": {"method": "r²SCAN+rVV10", "program": "dft", "energy_above_hull_meV_per_atom": 18, "band_gap_eV": 1.66, "magnetic_order": "none"}, "notes_on_the_results": {"notes": ["With 2% less and more volume (steps of 0.02 in ln V), and the shape and atoms relaxed, the pressure changes by +0.84 and −0.76 GPa, which is a bulk modulus of 39.9 GPa. Each 1% of volume changes a by 0.33%, b by 0.33% and c by 0.30%, and the angles too.", "The r²SCAN+rVV10 gap changes by +20 meV when squeezed and by −23 meV when stretched, so dE/d ln V is −1.06 eV and dE/dP is 26.5 meV per GPa.", "The gap stays direct, so the least direct gap has nearly the same slope."]}, "run_times": {"this_property": ["r²SCAN+rVV10 relaxation in a fixed cell, 9 runs (7 atoms, 294 k-points): from 16 s (1 step) to 51 s (5 steps) on 16 vCPUs (AMD EPYC), summing to 5.0 min.", "r²SCAN+rVV10 single point with band energies, 3 runs (7 atoms, 4×4×4 k-mesh): from 8 s (bands at 124 k-points) to 10 s (bands at 106 k-points) on 16 vCPUs (AMD EPYC), summing to 27 s.", "Together these used 87 vCPU-minutes."]}}